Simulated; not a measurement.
{"formula": "WAl4", "space_group": "Cm", "property": "formation and cohesive energy", "units": {"formation energy": "eV per atom", "cohesive energy": "eV per atom"}, "notes": ["These energies are for 0 K, without zero-point motion, and without spin–orbit coupling unless their method names it.", "The starting structure is a calculated one from the Materials Project, with 15 atoms in the primitive cell.", "Each ground state has the lowest of a few collinear magnetic orders, which needn't be the real crystal's.", "A method without structure_from relaxed the crystal itself. Its time sums all of its runs on this crystal, with any search of magnetic orders. A method with structure_from starts from that ground state, whose runs its time leaves out, and so does one with relaxed_again_from, which then relaxes the crystal by its own method. Runs on elements and free atoms, which many crystals share, are mostly left out too. Machines differ, so like runs' times can differ severalfold. K-points are counted before symmetry."], "calculated": {"learned potentials": [{"method": "MACE-MPA-0 (a learned potential that was trained on PBE), at its own relaxed structure and not DFT's", "program": "UPET 0.3.1; MACE 0.3.16; ASE 3.30", "values": {"formation energy": -0.159}, "vCPU_hours": 0.34, "longest_run": "The learned potentials MACE-MPA-0, PET-MAD, PET-OMat and PET-OMATPES, relaxation in each (42 atoms): 51 s on 4 vCPUs (AMD EPYC)", "time_is_shared_with": ["PET-MAD", "PET-OMATPES", "PET-OMat"]}, {"method": "PET-MAD (a learned potential that was trained on r²SCAN), at its own relaxed structure and not DFT's", "program": "UPET 0.3.1; MACE 0.3.16; ASE 3.30", "values": {"formation energy": -0.158}, "vCPU_hours": 0.34, "longest_run": "The learned potentials MACE-MPA-0, PET-MAD, PET-OMat and PET-OMATPES, relaxation in each (42 atoms): 51 s on 4 vCPUs (AMD EPYC)", "time_is_shared_with": ["PET-OMATPES", "PET-OMat", "MACE-MPA-0"]}, {"method": "PET-OMat (a learned potential that was trained on PBE), at its own relaxed structure and not DFT's", "program": "UPET 0.3.1; MACE 0.3.16; ASE 3.30", "values": {"formation energy": -0.14}, "vCPU_hours": 0.34, "longest_run": "The learned potentials MACE-MPA-0, PET-MAD, PET-OMat and PET-OMATPES, relaxation in each (42 atoms): 51 s on 4 vCPUs (AMD EPYC)", "time_is_shared_with": ["PET-MAD", "PET-OMATPES", "MACE-MPA-0"]}, {"method": "PET-OMATPES (a learned potential that was trained on r²SCAN), at its own relaxed structure and not DFT's", "program": "UPET 0.3.1; MACE 0.3.16; ASE 3.30", "values": {"formation energy": -0.152}, "vCPU_hours": 0.34, "longest_run": "The learned potentials MACE-MPA-0, PET-MAD, PET-OMat and PET-OMATPES, relaxation in each (42 atoms): 51 s on 4 vCPUs (AMD EPYC)", "time_is_shared_with": ["PET-MAD", "PET-OMat", "MACE-MPA-0"]}], "the local density approximation": [{"method": "LDA", "program": "our DFT code", "notes": ["Its PAW files were made for PBE, and in tests two programs' LDA formation energies typically differed by 0.01 eV per atom, and by 0.02 in oxides."], "values": {"formation energy": -0.158}, "magnetic_order": "none", "vCPU_hours": 0.3, "longest_run": "Our DFT code, LDA single point with band energies (15 atoms, 224 k-points, bands at 346 k-points): 26 s on 16 vCPUs (AMD EPYC)"}], "GGAs": [{"method": "AM05", "program": "VASP 6.6.1", "values": {"formation energy": -0.125}, "magnetic_order": "none"}, {"method": "BLYP", "program": "our DFT code", "values": {"formation energy": -0.208}, "magnetic_order": "none", "vCPU_hours": 1.2, "longest_run": "Our DFT code, BLYP single point (30 atoms, 96 k-points, spin-polarised, light settings): 51 s on 16 vCPUs (Intel Xeon)"}, {"method": "PBE", "program": "VASP 6.6.1", "values": {"formation energy": -0.149}, "magnetic_order": "none"}, {"method": "PBE", "program": "our DFT code", "values": {"formation energy": -0.146}, "magnetic_order": "none", "vCPU_hours": 0.27, "longest_run": "Our DFT code, PBE single point with band energies (15 atoms, 224 k-points, bands at 346 k-points): 22 s on 16 vCPUs (AMD EPYC)"}, {"method": "PBEsol", "program": "our DFT code", "values": {"formation energy": -0.139}, "magnetic_order": "none", "vCPU_hours": 0.38, "longest_run": "Our DFT code, PBEsol relaxation (15 atoms, 216 k-points, 6 steps): 31 s on 16 vCPUs (AMD EPYC)"}, {"method": "PBEsol", "program": "VASP 6.6.1", "values": {"formation energy": -0.142}, "magnetic_order": "none"}, {"method": "revPBE", "program": "our DFT code", "values": {"formation energy": -0.143}, "magnetic_order": "none", "vCPU_hours": 0.77, "longest_run": "Our DFT code, revPBE single point (15 atoms, 162 k-points, spin-polarised, light settings): 25 s on 16 vCPUs (Intel Xeon)"}, {"method": "RPBE", "program": "our DFT code", "values": {"formation energy": -0.142}, "magnetic_order": "none", "vCPU_hours": 0.68, "longest_run": "Our DFT code, RPBE single point (30 atoms, 72 k-points, spin-polarised, light settings): 24 s on 16 vCPUs (AMD EPYC)"}], "GGAs with dispersion forces": [{"method": "BEEF-vdW", "program": "VASP 6.6.1", "values": {"formation energy": -0.142}, "magnetic_order": "none"}, {"method": "optB86b-vdW", "program": "VASP 6.6.1", "values": {"formation energy": -0.146}, "magnetic_order": "none"}, {"method": "optB88-vdW", "program": "VASP 6.6.1", "values": {"formation energy": -0.172}, "magnetic_order": "none"}, {"method": "PBE+D3", "program": "our DFT code", "values": {"formation energy": -0.143}, "magnetic_order": "none", "vCPU_hours": 0.26, "longest_run": "Our DFT code, PBE+D3 single point with band energies (15 atoms, 224 k-points, bands at 346 k-points): 19 s on 16 vCPUs (Intel Xeon)"}, {"method": "rev-vdW-DF2", "program": "VASP 6.6.1", "values": {"formation energy": -0.149}, "magnetic_order": "none"}, {"method": "revPBE+D3", "program": "our DFT code", "values": {"formation energy": -0.139}, "magnetic_order": "none", "vCPU_hours": 0.34, "longest_run": "Our DFT code, revPBE+D3 relaxation (15 atoms, 216 k-points, 7 steps): 33 s on 16 vCPUs (AMD EPYC)"}, {"method": "rVV10", "program": "VASP 6.6.1", "values": {"formation energy": -0.128}, "magnetic_order": "none"}, {"method": "vdW-DF-cx", "program": "VASP 6.6.1", "values": {"formation energy": -0.136}, "magnetic_order": "none"}, {"method": "vdW-DF2", "program": "VASP 6.6.1", "values": {"formation energy": -0.178}, "magnetic_order": "none"}, {"method": "vdW-DF3-opt2", "program": "VASP 6.6.1", "values": {"formation energy": -0.15}, "magnetic_order": "none"}, {"method": "BEEF-vdW, with its ensemble's spread", "program": "VASP 6.6.1", "relaxed_again_from": "r²SCAN", "uncertainty_of_the_calculation": {"formation energy": 0.06}, "values": {"formation energy": -0.142}}], "meta-GGAs": [{"method": "LAK", "program": "VASP 6.6.1", "values": {"formation energy": -0.132}, "magnetic_order": "none"}, {"method": "MS2", "program": "VASP 6.6.1", "values": {"formation energy": -0.14}, "magnetic_order": "none"}, {"method": "OFR2", "program": "VASP 6.6.1", "notes": ["In our tests this functional took one or more elements, which it isn't run on, to energies that seem too low by over 0.1 eV per atom. A compound could do the same."], "values": {"formation energy": -0.144}, "magnetic_order": "none"}, {"method": "revTPSS", "program": "VASP 6.6.1", "notes": ["In our tests this functional took one or more elements, which it isn't run on, to energies that seem too low by over 0.1 eV per atom. A compound could do the same."], "values": {"formation energy": -0.127}, "magnetic_order": "none"}, {"method": "r²SCAN", "program": "our DFT code", "values": {"formation energy": -0.154, "cohesive energy": 4.62}, "magnetic_order": "none", "vCPU_hours": 0.9, "longest_run": "Our DFT code, r²SCAN single point with band energies (15 atoms, 224 k-points, bands at 346 k-points): 26 s on 16 vCPUs (AMD EPYC)"}, {"method": "r²SCAN", "program": "VASP 6.6.1", "values": {"formation energy": -0.154, "cohesive energy": 4.63}, "magnetic_order": "none"}, {"method": "r²SCAN", "program": "ABINIT 10.8.3", "values": {"formation energy": -0.159}, "magnetic_order": "none"}, {"method": "r²SCAN+D3", "program": "our DFT code", "values": {"formation energy": -0.151}, "magnetic_order": "none", "vCPU_hours": 0.92, "longest_run": "Our DFT code, r²SCAN+D3 single point (30 atoms, 96 k-points, spin-polarised, light settings): 49 s on 16 vCPUs (Intel Xeon)"}, {"method": "r²SCAN+D4", "program": "our DFT code", "values": {"formation energy": -0.151}, "magnetic_order": "none", "vCPU_hours": 0.89, "longest_run": "Our DFT code, r²SCAN+D4 single point (30 atoms, 96 k-points, spin-polarised, light settings): 35 s on 16 vCPUs (AMD EPYC)"}, {"method": "r²SCAN+rVV10", "program": "our DFT code", "values": {"formation energy": -0.139, "cohesive energy": 4.81}, "magnetic_order": "none", "vCPU_hours": 1.1, "longest_run": "Our DFT code, r²SCAN+rVV10 single point with band energies (15 atoms, 224 k-points, bands at 346 k-points): 37 s on 16 vCPUs (AMD EPYC)"}, {"method": "SCAN", "program": "VASP 6.6.1", "values": {"formation energy": -0.162}, "magnetic_order": "ferromagnetic, undecided"}, {"method": "r²SCAN+rVV10, corrected for spin–orbit coupling", "program": "our DFT code", "structure_from": "r²SCAN+rVV10", "spin_orbit_shift_from": {"formation energy": "r²SCAN+rVV10+SOC in our DFT code", "cohesive energy": "r²SCAN+rVV10+SOC in our DFT code"}, "values": {"formation energy": -0.129, "cohesive energy": 4.73}, "vCPU_hours": 0.27, "longest_run": "Our DFT code, r²SCAN+rVV10+SOC single point with density of states (15 atoms, 108 k-points, 864-point k-mesh for the density of states): 61 s on 16 vCPUs (Intel Xeon)"}, {"method": "r²SCAN, corrected for spin–orbit coupling", "program": "our DFT code", "structure_from": "r²SCAN", "spin_orbit_shift_from": {"formation energy": "r²SCAN+SOC in our DFT code", "cohesive energy": "r²SCAN+SOC in our DFT code"}, "values": {"formation energy": -0.143, "cohesive energy": 4.54}, "vCPU_hours": 0.22, "longest_run": "Our DFT code, r²SCAN+SOC single point with density of states (15 atoms, 108 k-points, 864-point k-mesh for the density of states): 49 s on 16 vCPUs (AMD EPYC)"}], "hybrid functionals": [{"method": "B3LYP", "program": "our DFT code", "values": {"formation energy": -0.269}, "magnetic_order": "ferromagnetic, too faint to trust", "vCPU_hours": 25, "longest_run": "Our DFT code, B3LYP relaxation (15 atoms, 60 k-points, 7 steps): 28 min on 16 vCPUs (Intel Xeon)"}, {"method": "HSE06", "program": "our DFT code", "values": {"formation energy": -0.19}, "magnetic_order": "ferromagnetic, too faint to trust", "vCPU_hours": 15, "longest_run": "Our DFT code, HSE06 relaxation (15 atoms, 60 k-points, spin-polarised, 6 steps): 18 min on 16 vCPUs (Intel Xeon)"}, {"method": "HSE06", "program": "VASP 6.6.1", "values": {"formation energy": -0.194}, "magnetic_order": "none"}, {"method": "HSE06+D3", "program": "our DFT code", "values": {"formation energy": -0.177}, "magnetic_order": "ferromagnetic, too faint to trust", "vCPU_hours": 11, "longest_run": "Our DFT code, HSE06+D3 relaxation (15 atoms, 60 k-points, spin-polarised, 5 steps): 14 min on 16 vCPUs (AMD EPYC)"}, {"method": "HSEsol", "program": "our DFT code", "values": {"formation energy": -0.188}, "magnetic_order": "none", "vCPU_hours": 56, "longest_run": "Our DFT code, HSEsol single point (15 atoms, 108 k-points, spin-polarised): 28 min on 16 vCPUs (Intel Xeon)"}, {"method": "PBE0", "program": "our DFT code", "values": {"formation energy": -0.215}, "magnetic_order": "ferromagnetic, too faint to trust", "vCPU_hours": 13, "longest_run": "Our DFT code, PBE0 relaxation (15 atoms, 60 k-points, spin-polarised, 6 steps): 23 min on 16 vCPUs (Intel Xeon)"}, {"method": "r²SCAN0", "program": "our DFT code", "values": {"formation energy": -0.213}, "magnetic_order": "ferromagnetic, too faint to trust", "vCPU_hours": 24, "longest_run": "Our DFT code, r²SCAN0 relaxation (15 atoms, 60 k-points, spin-polarised, 5 steps): 37 min on 16 vCPUs (Intel Xeon)"}, {"method": "r²SCANh", "program": "our DFT code", "values": {"formation energy": -0.177}, "magnetic_order": "ferromagnetic, too faint to trust", "vCPU_hours": 23, "longest_run": "Our DFT code, r²SCANh relaxation (15 atoms, 60 k-points, spin-polarised, 5 steps): 48 min on 16 vCPUs (Intel Xeon)"}, {"method": "HSE06, corrected for spin–orbit coupling", "program": "our DFT code", "structure_from": "HSE06", "spin_orbit_shift_from": {"formation energy": "r²SCAN+SOC in our DFT code"}, "values": {"formation energy": -0.179}, "vCPU_hours": 0.38, "longest_run": "Our DFT code, r²SCAN+SOC single point with density of states (15 atoms, 108 k-points, 864-point k-mesh for the density of states): 85 s on 16 vCPUs (Intel Xeon)"}], "the RPA": [{"method": "RPA", "program": "VASP 6.6.1", "structure_from": "r²SCAN", "uncertainty_of_the_calculation": {"formation energy": 0.03, "cohesive energy": 0.05}, "notes": ["The RPA's orbitals, r²SCAN's and not PBEsol's, were chosen here partly because they matched measured energies and volumes slightly better, in tests that may have included this crystal."], "values": {"formation energy": -0.18, "cohesive energy": 4.44}}]}, "without_a_value": [{"methods": ["PBE+U in our DFT code"], "why": "Our set-up doesn't run it: PBE+U's Hubbard U and elements' energies were fitted to oxides, and don't hold in an alloy."}, {"methods": ["r²SCAN-L in VASP"], "why": "It gave no result. The electrons did not reach self-consistency."}, {"methods": ["AFQMC on cohesion, on r²SCAN in our DFT code"], "why": "Our set-up doesn't run it: As it's set up here, AFQMC walks closed shells at one k-point, so it takes only an insulator without moments, and this crystal isn't one."}, {"methods": ["diffusion Monte Carlo on cohesion, on r²SCAN in our DFT code"], "why": "Our set-up doesn't run it: As it's set up here, diffusion Monte Carlo takes only an insulator without moments, and this crystal isn't one."}]}